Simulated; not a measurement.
{"formula": "YbPt2B", "space_group": "P6_222", "property": "relaxed structure and formation energy", "method": {"name": "r²SCAN", "program": "dft", "known_error": "On alloys and other crystals with few anions or none in our tests, it missed measured formation enthalpies by 0.05 eV per atom and volumes by 1.5% on average."}, "notes": ["A learned potential took the relaxation's first steps, and DFT finished it. No distortion of lower symmetry was looked for, except any that an order of spins or orbitals brings, so the crystal may be unstable against one.", "The values with spin–orbit coupling rest on a further run, with no atom moved and the spins started along c. All the others leave it out.", "The hull is built from a list of measured and predicted phases of these elements, in the same method. Most of those were relaxed by a learned potential and then loosely by DFT, which in a few left the potential's cell as it was.", "In our tests the cohesive energies of 22 transition metals missed by 0.4 eV per atom on average, and a compound carries its elements' errors in proportion.", "The states at the Fermi level are averaged over about 0.1 eV.", "The formation energy is relative to fcc Yb, fcc Pt and α-rhombohedral B.", "Our list of phases has no other structure of this formula, so none was compared.", "r²SCAN binds trivalent Yb too weakly, by about 0.6 eV for each Yb atom beyond its usual error, and divalent YbCl₂ by 0.4, in our tests against measurement. It also puts Yb's filled 4f levels too high, which narrows the gap of a compound of divalent Yb or closes it.", "r²SCAN can give a metal moments that are too large, or that the real one lacks, and can choose the wrong order."], "caution": "Some of these results are doubtful; see the notes after them.", "values": {"formation_energy_eV_per_atom": -0.99, "energy_above_hull_meV_per_atom": 0, "cohesive_energy_eV_per_atom": 5.88, "band_gap_eV": 0.0, "states_at_fermi_level_per_eV_per_atom": 1.35, "unenhanced_sommerfeld_coefficient_mJ_per_K2_per_mol_of_atoms": 3.18, "density_g_per_cm3": 14.84, "volume_Å3_per_atom": 16.06, "magnetic_order": "ferrimagnetic", "kind_of_order_is_decided_in_this_method": false, "net_moment_μB_per_formula_unit": 0.15, "formation_energy_with_spin_orbit_eV_per_atom": -0.983, "band_gap_with_spin_orbit_eV": 0.0, "states_at_fermi_level_with_spin_orbit_per_eV_per_atom": 1.48, "dimensions_of_bonding": 3, "is_polar": false, "nearest_neighbours_Å": {"Pt–B": 2.09, "Yb–B": 2.98}, "neighbours": {"Yb": "4 B at 2.98 Å and 10 Pt (4 at 3.02, 4 at 3.05 and 2 at 3.28 Å)", "Pt": "2 B at 2.09 Å (126° apart), 3 Pt (1 at 2.76 and 2 at 2.91 Å) and 5 Yb (2 at 3.02, 2 at 3.05 and 1 at 3.28 Å)", "B": "4 Pt at 2.09 Å and 4 Yb at 2.98 Å [BPt₄Yb₄ triangular dodecahedron]"}, "shortest_distances_of_other_pairs_Å": {"Yb–Yb": 3.72}, "lowest_mixture_of_other_formulas": [{"formula": "Yb3Pt7B2", "space_group": "R-3m", "share_of_atoms": 0.75, "formation_energy_eV_per_atom": -0.977, "structure_is_by_analogy": true}, {"formula": "YbB4", "space_group": "P4/mbm", "share_of_atoms": 0.156, "formation_energy_eV_per_atom": -0.585, "structure_is_from": "the Materials Project"}, {"formula": "YbPt2", "space_group": "Fd-3m", "share_of_atoms": 0.094, "formation_energy_eV_per_atom": -1.124, "structure_is_from": "the Materials Project"}], "energy_above_that_mixture_meV_per_atom": -61}, "structure": {"cell": {"a": 5.378, "c": 7.694}, "sites": [["Yb", "3c", 0.5, 0, 0], ["Pt", "6i", 0.1482, 0.2964, 0], ["B", "3d", 0.5, 0, 0.5]], "relaxed_in": "r²SCAN", "before_relaxation": {"source": "a calculated one from the Materials Project", "space_group": "P6_222", "cell": {"a": 5.471, "c": 7.552}, "sites": [["Yb", "3c", 0.5, 0, 0], ["Pt", "6i", 0.1477, 0.2954, 0], ["B", "3d", 0.5, 0, 0.5]]}}, "notes_on_the_results": {"notes": ["The relaxed crystal is itself among the listed phases, one from the Materials Project, and the Materials Project or the COD lists a sample in its space group.", "The magnetic order is undecided, since the lowest states are too close to rank with confidence."]}, "run_times": {"relaxation_and_ground_state": ["r²SCAN single point, 6 runs (12 atoms): from 21 s (245 k-points, light settings) to 2.7 min (245 k-points, spin-polarised, light settings) on 4 vCPUs (AMD EPYC), summing to 10 min.", "r²SCAN single point, 11 runs (spin-polarised): from 64 s (24 atoms, 147 k-points, light settings) to 19 min (24 atoms, 144 k-points, light settings) on 16 vCPUs (AMD EPYC), summing to 72 min.", "r²SCAN single point, 2 runs (24 atoms, spin-polarised): 17 min (240 k-points) and 77 min (400 k-points) on 32 vCPUs (AMD EPYC).", "r²SCAN relaxation, 2 runs (spin-polarised): 2.7 min (12 atoms, 245 k-points, 6 steps) and 26 min (24 atoms, 400 k-points, 4 steps) on 16 vCPUs (AMD EPYC).", "r²SCAN single point, with its SCF unconverged (24 atoms, 400 k-points, spin-polarised): 15 min on 16 vCPUs (AMD EPYC).", "r²SCAN single point with band energies, with its SCF unconverged (12 atoms, 800 k-points, bands at 235 k-points, spin-polarised): 6.4 min on 16 vCPUs (AMD EPYC).", "r²SCAN single point with band energies (12 atoms, 800 k-points, bands at 235 k-points, spin-polarised): 7.0 min on 32 vCPUs (AMD EPYC).", "r²SCAN single point with density of states (12 atoms, 144 k-points, 1,152-point k-mesh for the density of states, spin-polarised): 5.7 min on 16 vCPUs (AMD EPYC).", "r²SCAN+SOC single point with density of states (12 atoms, 144 k-points, 1,152-point k-mesh for the density of states): 61 min on 16 vCPUs (AMD EPYC).", "Together these used 104 vCPU-hours."]}}